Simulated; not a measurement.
{"property": "how strain changes a point defect's energies", "host": "B2 RuAl", "formula": "RuAl", "defect": "Cr on a site of Al", "symbol": "Cr_Al", "method": "Plane-wave PAW DFT, in a supercell of 128 sites with 6×6×6 k-points, Methfessel–Paxton smearing of 0.2 eV and the defect's own symmetry, at 0 K and without vibrations, dispersion or spin–orbit coupling. It started on that site and was rattled and relaxed, and no other site was searched. PBEsol relaxed the atoms to 0.005 eV/Å without strain, and to 0.01 at each strain of the series. r²SCAN and RPBE each moved the atoms again, without strain. Each method has its own lattice and elastic constants, and its cutoff's middle is 390 eV in PBEsol, 570 eV in r²SCAN and 390 eV in RPBE. Each relaxed cell was searched for lower electronic states of that symmetry. A strained one starts from the unstrained structure and magnetic order, so another form may come lower under strain. Dipoles come from the stress less the perfect supercell's, averaged over the defect's own symmetry.", "known_error": "On about 4×4×4 k-points the main method (PBEsol, or RPBE in Fe, Co and Ni) missed 63 measured volumes of solutes and vacancies in elemental metals by just over 25% of their mean size on average, with every clear sign right, which narrowly fails a mark that was set beforehand. It was worst in iron and for both vacancies that were checked, whose contractions came out about twice the measured ones. No compound was checked. The series' departures from straight lines depend on the k-mesh, and are unsure.", "definitions": "Strain and stress are positive in tension. The conventional cell's a lies along x and its b in the plane of x and y, and tensors are listed as xx, yy, zz, yz, xz and xy. The elastic dipole is minus the formation energy's slope in the strain, with the atoms' chemical potentials fixed. The relaxation volume is that energy's slope in the pressure, where 1 Å³ is 6.24 meV/GPa. It's the crystal's change of volume at a fixed number of sites. An atom's listed neighbours are only its nearest, and may leave out bonds that are over about a tenth longer. Under biaxial strain the crystal is a film on the named plane with a free face, and under uniaxial stress a bar along the named direction with free sides, both by linear elasticity.", "notes": [], "host_crystal": {"space_group": "Pm-3m", "a_b_c_Å": {"PBEsol": [2.976, 2.976, 2.976], "r²SCAN": [2.983, 2.983, 2.983], "RPBE": [3.021, 3.021, 3.021]}, "volume_per_atom_Å3": {"PBEsol": 13.18, "r²SCAN": 13.27, "RPBE": 13.79}, "bulk_modulus_GPa": {"PBEsol": 219, "r²SCAN": 221, "RPBE": 194}, "elastic_constants_in_PBEsol_GPa": {"C11": 337, "C12": 160, "C44": 136}}, "structure_in_PBEsol": {"point_group_within_0.04_Å": "m-3m", "in_words": "One Cr has 8 Ru at 2.54 Å, and lies on a site of Al, which in the perfect crystal has 8 neighbours at a mean 2.58 Å.", "nearest_atoms_Å": ["Cr 0.00 0.00 0.00", "Ru -1.47 -1.47 -1.47", "Ru -1.47 -1.47 1.47", "Ru 1.47 -1.47 -1.47", "Ru 1.47 -1.47 1.47", "Ru -1.47 1.47 -1.47", "Ru 1.47 1.47 -1.47", "Ru -1.47 1.47 1.47", "Ru 1.47 1.47 1.47"]}, "Bader_charges_and_volumes_in_PBEsol": "Cr +0.79 e and 9.7 Å³; the perfect host's Al +1.95 e and 5.3 Å³; the perfect host's Ru -1.95 e and 21.1 Å³", "elastic_dipole_eV": {"PBEsol": [-2.2, -2.2, -2.2, 0.0, 0.0, 0.0], "r²SCAN": [-1.9, -1.9, -1.9, 0.0, 0.0, 0.0], "RPBE": [-1.9, -1.9, -1.9, 0.0, 0.0, 0.0]}, "relaxation_volume_Å3": {"PBEsol": -1.6, "r²SCAN": -1.4, "RPBE": -1.6}, "slopes_of_the_formation_energy": {"meV_per_%_of_biaxial_strain": {"(0 0 1)": {"PBEsol": 24, "r²SCAN": 20, "RPBE": 20}}, "meV_per_%_of_strain_under_uniaxial_stress": {"[1 0 0]": {"PBEsol": 8, "r²SCAN": 7, "RPBE": 7}}}, "agreement_of_the_methods": "Each of the defect's volumes and slopes has 3 methods. Of the 2 that aren't close to zero, they agree on every sign, and their range is a median 16% of the largest size.", "series_in_PBEsol": {"hydrostatic_pressure": {"volume_change_%": [-1.5, 0.0, 1.5], "pressure_GPa": [3.41, 0.0, -3.17], "defect": {"change_in_formation_energy_meV": [-33, 0, 34], "mean_distance_from_Cr_to_its_8_nearest_Ru_Å": [2.528, 2.539, 2.55]}}, "biaxial_strain_on_(0 0 1)": {"strain_%": [-2.0, -1.0, 0.0, 1.0, 2.0], "stress_GPa": [-7.35, -3.56, 0.0, 3.35, 6.53], "volume_change_per_unit_strain": 1.05, "defect": {"change_in_formation_energy_meV": [-45, -23, 0, 25, 54], "mean_distance_from_Cr_to_its_8_nearest_Ru_Å": [2.525, 2.532, 2.539, 2.547, 2.554]}}, "uniaxial_stress_along_[1 0 0]": {"strain_%": [-1.0, 0.0, 1.0], "stress_GPa": [-2.4, 0.0, 2.28], "volume_change_per_unit_strain": 0.36, "defect": {"change_in_formation_energy_meV": [-8, 0, 8], "mean_distance_from_Cr_to_its_8_nearest_Ru_Å": [2.537, 2.539, 2.542]}}}, "run_times": ["PBEsol relaxation, in the DFT code (128 atoms): 110 s on 32 vCPUs (AMD EPYC).", "PBEsol relaxation and search for lower states of the perfect supercell, in the DFT code (128 atoms): 69 s on 32 vCPUs (AMD EPYC).", "PBEsol relaxation and search for lower states, in the DFT code (128 atoms): 117 s on 32 vCPUs (Intel Xeon).", "PBEsol relaxations and searches for lower states under strain of the perfect supercell, in the DFT code, 3 runs (128 atoms): 167 to 805 s each on 32 vCPUs (AMD EPYC).", "PBEsol relaxations and searches for lower states under strain, in the DFT code, 3 runs (128 atoms): 205 to 1,025 s each on 32 vCPUs (AMD EPYC, Intel Xeon).", "r²SCAN relaxation and search for lower states of the perfect supercell, in the DFT code (128 atoms): 201 s on 32 vCPUs (AMD EPYC).", "r²SCAN relaxation and search for lower states, in the DFT code (128 atoms): 298 s on 32 vCPUs (Intel Xeon).", "RPBE relaxation and search for lower states of the perfect supercell, in the DFT code (128 atoms): 80 s on 32 vCPUs (AMD EPYC).", "RPBE relaxation and search for lower states, in the DFT code (128 atoms): 191 s on 32 vCPUs (Intel Xeon)."]}